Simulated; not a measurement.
{"formula": "CaAlGe", "space_group": "P-6m2", "property": "relaxed structure and formation energy", "method": {"name": "r²SCAN", "program": "dft", "known_error": "On alloys and other crystals with few anions or none in our tests, it missed measured formation enthalpies by 0.05 eV per atom and volumes by 1.5% on average. Its competing phases and elements may have used any of our builds. Put on one zero, their energies agreed within 0.13 meV per atom in nine of ten, but about one magnetic run in fifty ended in another state."}, "notes": ["A learned potential took the relaxation's first steps, and DFT finished it. No distortion of lower symmetry was looked for, except any that an order of spins or orbitals brings, so the crystal may be unstable against one.", "The hull is built from a list of measured and predicted phases of these elements, in the same method. Most of those were relaxed by a learned potential and then loosely by DFT, which in a few left the potential's cell as it was.", "The states at the Fermi level are averaged over about 0.1 eV.", "The formation energy is relative to fcc Ca, fcc Al and diamond Ge."], "structure": {"cell": {"a": 4.231, "c": 4.417}, "sites": [["Ca", "1a", 0, 0, 0], ["Al", "1d", "1/3", "2/3", 0.5], ["Ge", "1f", "2/3", "1/3", 0.5]], "relaxed_in": "r²SCAN", "before_relaxation": {"source": "a calculated one from the Alexandria database", "space_group": "P-6m2", "cell": {"a": 4.262, "c": 4.414}, "sites": [["Ca", "1a", 0, 0, 0], ["Al", "1d", "1/3", "2/3", 0.5], ["Ge", "1f", "2/3", "1/3", 0.5]]}}, "values": {"formation_energy_eV_per_atom": -0.523, "energy_above_hull_meV_per_atom": 42, "cohesive_energy_eV_per_atom": 3.71, "band_gap_eV": 0.0, "states_at_fermi_level_per_eV_per_atom": 0.33, "unenhanced_sommerfeld_coefficient_mJ_per_K2_per_mol_of_atoms": 0.77, "density_g_per_cm3": 3.39, "volume_Å3_per_atom": 22.82, "magnetic_order": "none", "dimensions_of_bonding": 3, "is_polar": false, "nearest_neighbours_Å": {"Al–Ge": 2.44, "Ca–Al": 3.29}, "neighbours": {"Ca": "6 Al at 3.29 Å and 6 Ge at 3.29 Å", "Al": "3 Ge at 2.44 Å and 6 Ca at 3.29 Å", "Ge": "3 Al at 2.44 Å and 6 Ca at 3.29 Å"}, "lowest_mixture_of_other_formulas": [{"formula": "Ca3Al2Ge3", "space_group": "Pnma", "share_of_atoms": 0.667, "formation_energy_eV_per_atom": -0.628, "structure_is_from": "the Materials Project"}, {"formula": "CaAl2Ge2", "space_group": "P-3m1", "share_of_atoms": 0.208, "formation_energy_eV_per_atom": -0.481, "structure_is_from": "the Materials Project"}, {"formula": "CaAl2", "space_group": "Fd-3m", "share_of_atoms": 0.125, "formation_energy_eV_per_atom": -0.363, "structure_is_from": "the Materials Project"}], "energy_above_that_mixture_meV_per_atom": 42}, "notes_on_the_results": {"notes": ["Another structure of this formula, one built by analogy with a form of CaGaGe, in space group P6_3/mmc, lies 24 meV per atom below the crystal. That structure has a formation energy of −0.546 eV per atom and 22.4 Å³ per atom, and is listed with 12 atoms in its primitive cell. On its own mesh of k-points, that structure's gap is zero in r²SCAN.", "No moments survive from a start with parallel spins."]}, "run_times": {"relaxation_and_ground_state": ["The learned potential PET-MAD, first guess at the structure, which DFT may not use (3 atoms): 9 s on 4 vCPUs (Intel Xeon).", "r²SCAN single point, 3 runs (3 atoms): from 7 s (648 k-points, light settings) to 9 s (180 k-points, spin-polarised) on 4 vCPUs (Intel Xeon), summing to 24 s.", "r²SCAN relaxation (3 atoms, 9×9×9 k-mesh, 3 steps): 11 s on 4 vCPUs (Intel Xeon).", "r²SCAN relaxation (3 atoms, 3,840 k-points, 5 steps): 13 s on 16 vCPUs (Intel Xeon).", "r²SCAN single point with band energies (3 atoms, 9×9×9 k-mesh, bands at 258 k-points): 13 s on 4 vCPUs (Intel Xeon).", "Together these used 7.3 vCPU-minutes."]}}